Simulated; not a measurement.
{"formula": "CH6Br3CaP", "space_group": "P1", "property": "electric field gradients and quadrupole couplings", "method": {"name": "r²SCAN+rVV10", "program": "dft", "known_error": "In our tests on 74 crystals, 83 quadrupole couplings of various elements lay typically 10% from the measured ones, and within 25% four times in five, though small ones can be far off."}, "notes": ["The gradients are for atoms at rest. Vzz is the tensor's principal value of largest size. A coupling is the size of eQVzz/h, for the isotope's tabulated quadrupole moment Q (Stone, IAEA, INDC(NDS)-0833, 2021). A site's number counts its element's sites in the structure's order.", "Our tests had no ²H. Where water or a CH₃, NH₃ or NH₄ group turns, a measured coupling is an average, and can be far smaller.", "The remaining notes are on the crystal's structure and ground state.", "The gap in r²SCAN+rVV10 is typically 20 to 30% too narrow, by our tests."], "caution": "Some of these results are doubtful; see the notes after them.", "structure": {"cell": {"a": 7.193, "b": 8.674, "c": 14.233, "alpha": 83.69, "beta": 84.2, "gamma": 81.14}, "sites": [["Ca", "1a", 0, 0, 0], ["Ca", "1a", 0.1118, 0.49, 0.4919], ["Ca", "1a", 0.5002, -0.0022, 0.0016], ["Ca", "1a", 0.6126, 0.4909, 0.4953], ["C", "1a", 0.3127, 0.5605, 0.8995], ["C", "1a", 0.424, 0.0549, 0.3867], ["C", "1a", 0.8088, 0.0458, 0.7074], ["C", "1a", 0.8787, 0.5523, 0.1911], ["P", "1a", 0.3076, 0.9559, 0.3118], ["P", "1a", 0.3209, 0.4513, 0.7998], ["P", "1a", 0.7409, 0.4559, 0.1256], ["P", "1a", 0.7749, 0.9407, 0.6115], ["H", "1a", 0.0175, 0.4825, 0.1963], ["H", "1a", 0.1329, 0.9222, 0.3557], ["H", "1a", 0.1778, 0.5577, 0.9415], ["H", "1a", 0.1736, 0.5138, 0.7434], ["H", "1a", 0.2705, 0.0486, 0.2268], ["H", "1a", 0.3285, 0.6816, 0.8742], ["H", "1a", 0.3029, 0.2927, 0.8256], ["H", "1a", 0.412, 0.8121, 0.291], ["H", "1a", 0.3478, 0.1727, 0.3914], ["H", "1a", 0.4275, 0.5081, 0.9423], ["H", "1a", 0.4241, 0.99, 0.4566], ["H", "1a", 0.4913, 0.4582, 0.7436], ["H", "1a", 0.5603, 0.5419, 0.117], ["H", "1a", 0.5678, 0.0609, 0.3555], ["H", "1a", 0.6036, 0.8797, 0.6246], ["H", "1a", 0.6944, 0.1427, 0.715], ["H", "1a", 0.7173, 0.3058, 0.1687], ["H", "1a", 0.8112, 0.9659, 0.7722], ["H", "1a", 0.823, 0.4361, 0.0339], ["H", "1a", 0.8078, 0.5652, 0.2617], ["H", "1a", 0.7781, 0.0363, 0.5256], ["H", "1a", 0.8923, 0.6678, 0.1548], ["H", "1a", 0.9433, 0.0911, 0.693], ["H", "1a", 0.92, 0.8145, 0.603], ["Br", "1a", 0.1941, 0.231, 0.0669], ["Br", "1a", 0.2844, -0.002, 0.8414], ["Br", "1a", 0.269, 0.7787, 0.0997], ["Br", "1a", 0.3035, 0.7204, 0.5631], ["Br", "1a", 0.3976, 0.4932, 0.3351], ["Br", "1a", 0.3843, 0.2666, 0.5922], ["Br", "1a", 0.7202, 0.2349, 0.9149], ["Br", "1a", 0.7186, 0.9957, 0.1613], ["Br", "1a", 0.804, 0.7664, 0.9373], ["Br", "1a", 0.8298, 0.7338, 0.4143], ["Br", "1a", 0.8353, 0.4853, 0.6537], ["Br", "1a", 0.9172, 0.2702, 0.4163]], "relaxed_in": "r²SCAN+rVV10", "starting_structure": "a calculated one from the Alexandria database"}, "values": {"sites": {"Ca1": {"Vzz_1e21_V_per_m2": -0.71, "asymmetry": 0.29, "isotope": "43Ca", "quadrupole_coupling_size_MHz": 0.701, "highest_NQR_line_MHz": 0.149}, "Ca2": {"Vzz_1e21_V_per_m2": -0.73, "asymmetry": 0.44, "isotope": "43Ca", "quadrupole_coupling_size_MHz": 0.722, "highest_NQR_line_MHz": 0.152}, "Ca3": {"Vzz_1e21_V_per_m2": -0.69, "asymmetry": 0.4, "isotope": "43Ca", "quadrupole_coupling_size_MHz": 0.682, "highest_NQR_line_MHz": 0.144}, "Ca4": {"Vzz_1e21_V_per_m2": -0.77, "asymmetry": 0.45, "isotope": "43Ca", "quadrupole_coupling_size_MHz": 0.759, "highest_NQR_line_MHz": 0.159}, "C1": {"Vzz_1e21_V_per_m2": 1.8, "asymmetry": 0.09}, "C2": {"Vzz_1e21_V_per_m2": 1.91, "asymmetry": 0.04}, "C3": {"Vzz_1e21_V_per_m2": 1.8, "asymmetry": 0.12}, "C4": {"Vzz_1e21_V_per_m2": 1.98, "asymmetry": 0.07}, "P1": {"Vzz_1e21_V_per_m2": 0.8, "asymmetry": 0.25}, "P2": {"Vzz_1e21_V_per_m2": 0.75, "asymmetry": 0.97}, "P3": {"Vzz_1e21_V_per_m2": -0.71, "asymmetry": 0.41}, "P4": {"Vzz_1e21_V_per_m2": 0.82, "asymmetry": 0.51}, "H1": {"Vzz_1e21_V_per_m2": 2.77, "asymmetry": 0.03, "isotope": "2H", "quadrupole_coupling_size_MHz": 0.192, "highest_NQR_line_MHz": 0.145}, "H2": {"Vzz_1e21_V_per_m2": 1.65, "asymmetry": 0.01, "isotope": "2H", "quadrupole_coupling_size_MHz": 0.114, "highest_NQR_line_MHz": 0.086}, "H3": {"Vzz_1e21_V_per_m2": 2.8, "asymmetry": 0.03, "isotope": "2H", "quadrupole_coupling_size_MHz": 0.193, "highest_NQR_line_MHz": 0.147}, "H4": {"Vzz_1e21_V_per_m2": 1.67, "asymmetry": 0.02, "isotope": "2H", "quadrupole_coupling_size_MHz": 0.115, "highest_NQR_line_MHz": 0.087}, "H5": {"Vzz_1e21_V_per_m2": 1.59, "asymmetry": 0.0, "isotope": "2H", "quadrupole_coupling_size_MHz": 0.11, "highest_NQR_line_MHz": 0.083}, "H6": {"Vzz_1e21_V_per_m2": 2.68, "asymmetry": 0.03, "isotope": "2H", "quadrupole_coupling_size_MHz": 0.185, "highest_NQR_line_MHz": 0.14}, "H7": {"Vzz_1e21_V_per_m2": 1.54, "asymmetry": 0.01, "isotope": "2H", "quadrupole_coupling_size_MHz": 0.106, "highest_NQR_line_MHz": 0.08}, "H8": {"Vzz_1e21_V_per_m2": 1.68, "asymmetry": 0.01, "isotope": "2H", "quadrupole_coupling_size_MHz": 0.116, "highest_NQR_line_MHz": 0.088}, "H9": {"Vzz_1e21_V_per_m2": 2.79, "asymmetry": 0.03, "isotope": "2H", "quadrupole_coupling_size_MHz": 0.193, "highest_NQR_line_MHz": 0.146}, "H10": {"Vzz_1e21_V_per_m2": 2.82, "asymmetry": 0.02, "isotope": "2H", "quadrupole_coupling_size_MHz": 0.195, "highest_NQR_line_MHz": 0.147}, "H11": {"Vzz_1e21_V_per_m2": 2.78, "asymmetry": 0.03, "isotope": "2H", "quadrupole_coupling_size_MHz": 0.192, "highest_NQR_line_MHz": 0.146}, "H12": {"Vzz_1e21_V_per_m2": 1.63, "asymmetry": 0.01, "isotope": "2H", "quadrupole_coupling_size_MHz": 0.113, "highest_NQR_line_MHz": 0.085}, "H13": {"Vzz_1e21_V_per_m2": 1.6, "asymmetry": 0.03, "isotope": "2H", "quadrupole_coupling_size_MHz": 0.111, "highest_NQR_line_MHz": 0.084}, "H14": {"Vzz_1e21_V_per_m2": 2.76, "asymmetry": 0.02, "isotope": "2H", "quadrupole_coupling_size_MHz": 0.191, "highest_NQR_line_MHz": 0.144}, "H15": {"Vzz_1e21_V_per_m2": 1.66, "asymmetry": 0.02, "isotope": "2H", "quadrupole_coupling_size_MHz": 0.115, "highest_NQR_line_MHz": 0.087}, "H16": {"Vzz_1e21_V_per_m2": 2.81, "asymmetry": 0.02, "isotope": "2H", "quadrupole_coupling_size_MHz": 0.194, "highest_NQR_line_MHz": 0.146}, "H17": {"Vzz_1e21_V_per_m2": 1.6, "asymmetry": 0.02, "isotope": "2H", "quadrupole_coupling_size_MHz": 0.111, "highest_NQR_line_MHz": 0.084}, "H18": {"Vzz_1e21_V_per_m2": 2.69, "asymmetry": 0.03, "isotope": "2H", "quadrupole_coupling_size_MHz": 0.186, "highest_NQR_line_MHz": 0.141}, "H19": {"Vzz_1e21_V_per_m2": 1.72, "asymmetry": 0.01, "isotope": "2H", "quadrupole_coupling_size_MHz": 0.119, "highest_NQR_line_MHz": 0.09}, "H20": {"Vzz_1e21_V_per_m2": 2.78, "asymmetry": 0.02, "isotope": "2H", "quadrupole_coupling_size_MHz": 0.192, "highest_NQR_line_MHz": 0.145}, "H21": {"Vzz_1e21_V_per_m2": 1.63, "asymmetry": 0.01, "isotope": "2H", "quadrupole_coupling_size_MHz": 0.113, "highest_NQR_line_MHz": 0.085}, "H22": {"Vzz_1e21_V_per_m2": 2.76, "asymmetry": 0.03, "isotope": "2H", "quadrupole_coupling_size_MHz": 0.191, "highest_NQR_line_MHz": 0.145}, "H23": {"Vzz_1e21_V_per_m2": 2.76, "asymmetry": 0.03, "isotope": "2H", "quadrupole_coupling_size_MHz": 0.19, "highest_NQR_line_MHz": 0.144}, "H24": {"Vzz_1e21_V_per_m2": 1.69, "asymmetry": 0.02, "isotope": "2H", "quadrupole_coupling_size_MHz": 0.116, "highest_NQR_line_MHz": 0.088}, "Br1": {"Vzz_1e21_V_per_m2": -4.84, "asymmetry": 0.51, "Vzz_axis": "at 19° to the line to its nearest atom, an H", "isotope": "79Br", "quadrupole_coupling_size_MHz": 36.1, "highest_NQR_line_MHz": 18.8}, "Br2": {"Vzz_1e21_V_per_m2": -4.32, "asymmetry": 0.51, "Vzz_axis": "towards a neighbouring H", "isotope": "79Br", "quadrupole_coupling_size_MHz": 32.3, "highest_NQR_line_MHz": 16.8}, "Br3": {"Vzz_1e21_V_per_m2": -5.61, "asymmetry": 0.52, "Vzz_axis": "at 70° to the line to its nearest atom, an H", "isotope": "79Br", "quadrupole_coupling_size_MHz": 41.9, "highest_NQR_line_MHz": 21.8}, "Br4": {"Vzz_1e21_V_per_m2": -5.78, "asymmetry": 0.21, "Vzz_axis": "at 86° to the line to its nearest atom, an H", "isotope": "79Br", "quadrupole_coupling_size_MHz": 43.1, "highest_NQR_line_MHz": 21.7}, "Br5": {"Vzz_1e21_V_per_m2": -6.4, "asymmetry": 0.62, "Vzz_axis": "at 19° to the line to its nearest atom, an H", "isotope": "79Br", "quadrupole_coupling_size_MHz": 47.8, "highest_NQR_line_MHz": 25.4}, "Br6": {"Vzz_1e21_V_per_m2": -5.2, "asymmetry": 0.62, "Vzz_axis": "at 87° to its shortest bond (to Ca)", "isotope": "79Br", "quadrupole_coupling_size_MHz": 38.8, "highest_NQR_line_MHz": 20.6}, "Br7": {"Vzz_1e21_V_per_m2": -7.21, "asymmetry": 0.41, "Vzz_axis": "at 37° to the line to its nearest atom, an H", "isotope": "79Br", "quadrupole_coupling_size_MHz": 53.8, "highest_NQR_line_MHz": 27.6}, "Br8": {"Vzz_1e21_V_per_m2": -6.32, "asymmetry": 0.5, "Vzz_axis": "at 20° to the line to its nearest atom, an H", "isotope": "79Br", "quadrupole_coupling_size_MHz": 47.2, "highest_NQR_line_MHz": 24.6}, "Br9": {"Vzz_1e21_V_per_m2": -4.57, "asymmetry": 0.83, "Vzz_axis": "at 19° to the line to its nearest atom, an H", "isotope": "79Br", "quadrupole_coupling_size_MHz": 34.1, "highest_NQR_line_MHz": 18.9}, "Br10": {"Vzz_1e21_V_per_m2": -5.98, "asymmetry": 0.29, "Vzz_axis": "at 23° to the line to its nearest atom, an H", "isotope": "79Br", "quadrupole_coupling_size_MHz": 44.6, "highest_NQR_line_MHz": 22.6}, "Br11": {"Vzz_1e21_V_per_m2": -7.46, "asymmetry": 0.11, "Vzz_axis": "at 86° to the line to its nearest atom, an H", "isotope": "79Br", "quadrupole_coupling_size_MHz": 55.7, "highest_NQR_line_MHz": 27.9}, "Br12": {"Vzz_1e21_V_per_m2": -6.21, "asymmetry": 0.64, "Vzz_axis": "at 41° to the line to its nearest atom, an H", "isotope": "79Br", "quadrupole_coupling_size_MHz": 46.3, "highest_NQR_line_MHz": 24.7}}}, "ground_state": {"method": "r²SCAN+rVV10", "program": "dft", "energy_above_hull_meV_per_atom": 7, "magnetic_order": "none"}, "notes_on_the_results": {"notes": ["By Löwdin's projections, Br11's p orbital along the axis of Vzz holds 1.91 electrons, and the two across it 1.84 each on average; Br5's p orbital along the axis of Vzz holds 1.90 electrons, and the two across it 1.84 each on average; Br7's p orbital along the axis of Vzz holds 1.90 electrons, and the two across it 1.84 each on average. These counts move charge from anions to cations, so they compare only between sites with like neighbours, and to about 0.03 electron. In our tests an imbalance of under 0.2 electron followed the gradient poorly.", "Where the asymmetry is near 1, Vzz's sign and axis say little.", "The remaining notes are on the crystal's structure and ground state.", "The crystal's relaxation moved far from the starting structure."]}, "run_times": {"this_property": ["r²SCAN+rVV10 single point with electric field gradients (48 atoms, 60 k-points): 1.8 min on 16 vCPUs (Intel Xeon).", "r²SCAN+rVV10 single point (48 atoms, 60 k-points): 2.0 min on 16 vCPUs (Intel Xeon).", "Together these used 60 vCPU-minutes."]}}